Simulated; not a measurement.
{"formula": "AgPtAuF6", "space_group": "P-31c", "property": "band gap", "method": {"name": "HSE06, without phonons or spin–orbit coupling, but for the values that name the coupling", "program": "dft", "known_error": "We have no test on such crystals, and in our tests on nine compounds of Pd, Pt or Ir without moments, none an oxide, fluoride or chloride, HSE06 missed the measured gap by 0.3 eV on average, either way."}, "notes": ["If this gap lies between the filled and the empty d levels of Pt, excitations within that shell can absorb light far below it.", "The change that spin–orbit coupling makes to the gap is from HSE06 made self-consistent with it."], "structure": {"cell": {"a": 6.089, "c": 8.23}, "sites": [["Ag", "2c", "1/3", "2/3", 0.25], ["Pt", "2d", "2/3", "1/3", 0.25], ["Au", "2b", 0, 0, 0], ["F", "12i", 0.0604, 0.3932, 0.6245]], "relaxed_in": "r²SCAN", "starting_structure": "a calculated one from the Alexandria database"}, "values": {"band_gap_eV": 2.68, "gap_type": "direct", "valence_top_at": "Γ", "conduction_bottom_at": "Γ", "least_direct_gap_eV": 2.68, "band_gap_with_spin_orbit_eV": 2.31, "least_direct_gap_with_spin_orbit_eV": 2.31}, "ground_state": {"method": "r²SCAN", "program": "dft", "energy_above_hull_meV_per_atom": 93, "band_gap_eV": 1.27, "band_gap_with_spin_orbit_eV": 0.97, "magnetic_order": "none"}, "run_times": {"this_property": ["HSE06 single point with band energies (18 atoms, 81 k-points, bands at 4 k-points): 41 s on 16 vCPUs (AMD EPYC).", "HSE06 single point (18 atoms, 18 k-points): 10 s on 16 vCPUs (AMD EPYC).", "HSE06+SOC single point (18 atoms, 18 k-points): 80 s on 16 vCPUs (AMD EPYC).", "Together these used 35 vCPU-minutes."]}}